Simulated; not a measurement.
{"formula": "YSc3O6", "space_group": "Ia-3", "property": "core-level binding energy in X-ray photoemission", "of": {"line": "O 1s"}, "method": {"name": "HSE06 without the valence electrons' spin–orbit coupling, with a core electron taken out of one atom in a supercell of 40 atoms, and the valence electrons relaxed (ΔSCF)", "program": "dft", "known_error": "In our tests without moments, this calculation in HSE06 missed 25 measured lines of B to Ti by 0.45 eV on average, mostly on the low side."}, "notes": ["The hole leaves the supercell charged. The DFT code adds 0.63 eV for its periodic images, with the electrons' permittivity of 4.2 that it gives in r²SCAN.", "Counted from the valence band's top, an energy tells as much of that top as of the atom's charge, and a spectrum that is counted from the Fermi level would lie higher.", "The energies are the calculation's own, with no measured line to set their scale. In the supercell, the DFT code's search for a lower state of the electrons was off. Satellites, vibrations and surfaces are left out.", "The remaining notes are on the crystal's structure and ground state.", "The gap in r²SCAN is typically 20 to 30% too narrow, by our tests."], "values": {"binding_energy_from_the_valence_band_top_eV": 526.23, "counted_from": "the valence band's top"}, "structure": {"cell": {"a": 10.032}, "sites": [["Y", "8a", 0, 0, 0], ["Sc", "24d", 0.2804, 0, 0.25], ["O", "48e", 0.1022, 0.1484, 0.6318]], "relaxed_in": "r²SCAN", "starting_structure": "an ordered model of a disordered alloy, made by putting other elements into a structure from the Materials Project or the Crystallography Open Database and relaxing it with the learned potential PET-OMat"}, "ground_state": {"method": "r²SCAN", "program": "dft", "energy_above_hull_meV_per_atom": 33, "magnetic_order": "none"}, "notes_on_the_results": {"notes": ["The same calculation in plain r²SCAN gives 527.63 eV. Part of that difference is the core's own, and alike in all of the element's crystals."]}, "run_times": {"this_property": ["HSE06 single point (40 atoms, 2×2×2 k-mesh): 21 s on 16 vCPUs (AMD EPYC).", "r²SCAN DFPT permittivity and Born charges with their ground state (40 atoms, 3×3×3 k-mesh, further k-points of its own for the field's response): 28 s on 16 vCPUs (AMD EPYC).", "pydefect, image-charge correction: 2 s on 4 vCPUs (AMD EPYC).", "HSE06 ΔSCF core-level binding energy from a ground state and a spin-polarised core-hole run (40 atoms, 2×2×2 k-mesh): 16 min on 16 vCPUs (AMD EPYC).", "r²SCAN single point (40 atoms, 2×2×2 k-mesh): 9 s on 4 vCPUs (AMD EPYC).", "r²SCAN ΔSCF core-level binding energy from a ground state and a spin-polarised core-hole run (40 atoms, 2×2×2 k-mesh): 46 s on 16 vCPUs (Intel Xeon).", "Together these used 4.8 vCPU-hours."]}}